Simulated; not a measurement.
{"formula": "AgNi2F6", "space_group": "P4_2/mnm", "property": "infrared spectrum", "method": {"name": "r²SCAN+U (U = 2.4 eV on Ni), from the harmonic vibrations at Γ and the Born charges, with those charges from Berry phases, and with the electronic permittivity in HSE06", "program": "dft", "known_error": "In our tests of r²SCAN on 200 measured infrared and Raman lines of 41 crystals, half of the frequencies were within 1.6% and nine in ten within 7%, soft ones worst, but no intensity was compared with a measurement; none of those tests was on a magnet."}, "notes": ["In our tests HSE06's electronic permittivity was 5% below the measured one in MnO, and 7 to 25% below PBEsol+U's in four oxides.", "By symmetry, the optical modes are 4A1g + 2B1g + 4B2g + 6Eg, seen in Raman spectra alone; 4A2u + 8Eu, seen in infrared spectra alone; and A1u + 2A2g + 5B1u + B2u, seen in neither.", "Only a few kinds of bond are examined in naming a mode's motion, so it may also stretch others.", "The lines are at their harmonic, transverse frequencies, and a negative one is imaginary. Stability away from Γ wasn't calculated. Intensities are areas, averaged over directions and for a mole of the formula as it's written. A relative one has the largest as 100, and is null where symmetry forbids the line. Brackets give the direction of the field that is absorbed. Only the main shares of the kinetic energy are given.", "The remaining notes are on the crystal's structure and ground state.", "r²SCAN+U can choose the wrong magnetic order, or give one to a crystal that really has none."], "caution": "The crystal's structure or ground state is in some doubt; see the notes after the results.", "values": {"infrared_active_lines": 12, "strongest_line_cm-1": null, "as_calculated_for_the_unstable_structure": {"strongest_line_cm-1": 435, "its_intensity_km_per_mol": 931, "total_intensity_km_per_mol": 2039, "highest_polar_longitudinal_frequency_cm-1": 534, "lines": [{"frequency_cm-1": -41, "symmetry": "Eg", "relative_intensity": null, "raman_active": true, "kinetic_energy": "F 70%, Ni 30%"}, {"frequency_cm-1": 44, "symmetry": "B1g", "relative_intensity": null, "raman_active": true, "kinetic_energy": "F 100%"}, {"frequency_cm-1": 74, "symmetry": "Eu (⊥ c)", "relative_intensity": 0, "raman_active": false, "kinetic_energy": "Ag 76%"}, {"frequency_cm-1": 101, "symmetry": "A1u", "relative_intensity": null, "raman_active": false, "kinetic_energy": "F 100%"}, {"frequency_cm-1": 132, "symmetry": "B1u", "relative_intensity": null, "raman_active": false, "kinetic_energy": "Ag 70%, Ni 16%"}, {"frequency_cm-1": 145, "symmetry": "Eu (⊥ c)", "relative_intensity": 3, "raman_active": false, "kinetic_energy": "Ag 52%, F 34%"}, {"frequency_cm-1": 150, "symmetry": "A2g", "relative_intensity": null, "raman_active": false, "kinetic_energy": "F 100%"}, {"frequency_cm-1": 156, "symmetry": "Eg", "relative_intensity": null, "raman_active": true, "kinetic_energy": "F 57%, Ni 43%"}, {"frequency_cm-1": 174, "symmetry": "Eu (⊥ c)", "relative_intensity": 1, "raman_active": false, "kinetic_energy": "F 96%"}, {"frequency_cm-1": 183, "symmetry": "B1g", "relative_intensity": null, "raman_active": true, "kinetic_energy": "F 100%"}, {"frequency_cm-1": 194, "symmetry": "B2g", "relative_intensity": null, "raman_active": true, "kinetic_energy": "Ni 70%, F 30%"}, {"frequency_cm-1": 195, "symmetry": "B1u", "relative_intensity": null, "raman_active": false, "kinetic_energy": "Ni 54%, F 31%"}, {"frequency_cm-1": 203, "symmetry": "Eg", "relative_intensity": null, "raman_active": true, "kinetic_energy": "F 87%"}, {"frequency_cm-1": 208, "symmetry": "A2u (∥ c)", "relative_intensity": 0, "raman_active": false, "kinetic_energy": "Ag 60%, Ni 31%"}, {"frequency_cm-1": 214, "symmetry": "Eu (⊥ c)", "relative_intensity": 18, "raman_active": false, "kinetic_energy": "F 56%, Ni 37%"}, {"frequency_cm-1": 243, "symmetry": "B2u", "relative_intensity": null, "raman_active": false, "kinetic_energy": "F 100%"}, {"frequency_cm-1": 244, "symmetry": "Eg", "relative_intensity": null, "raman_active": true, "kinetic_energy": "Ni 64%, F 36%"}, {"frequency_cm-1": 248, "symmetry": "A1g", "relative_intensity": null, "raman_active": true, "kinetic_energy": "Ni 89%"}, {"frequency_cm-1": 249, "symmetry": "A2g", "relative_intensity": null, "raman_active": false, "kinetic_energy": "F 100%"}, {"frequency_cm-1": 268, "symmetry": "Eu (⊥ c)", "relative_intensity": 1, "raman_active": false, "kinetic_energy": "Ni 71%, F 18%"}, {"frequency_cm-1": 272, "symmetry": "Eg", "relative_intensity": null, "raman_active": true, "kinetic_energy": "F 72%, Ni 28%", "motion": "stretches Ni–F"}, {"frequency_cm-1": 310, "symmetry": "A2u (∥ c)", "relative_intensity": 27, "raman_active": false, "kinetic_energy": "F 77%, Ni 23%", "motion": "stretches Ni–F"}, {"frequency_cm-1": 327, "symmetry": "Eu (⊥ c)", "relative_intensity": 1, "raman_active": false, "kinetic_energy": "F 87%", "motion": "stretches Ag–F and Ni–F"}, {"frequency_cm-1": 333, "symmetry": "B1u", "relative_intensity": null, "raman_active": false, "kinetic_energy": "F 79%, Ni 20%", "motion": "stretches Ni–F"}, {"frequency_cm-1": 354, "symmetry": "A2u (∥ c)", "relative_intensity": 34, "raman_active": false, "kinetic_energy": "F 84%", "motion": "stretches Ag–F"}, {"frequency_cm-1": 361, "symmetry": "A1g", "relative_intensity": null, "raman_active": true, "kinetic_energy": "F 91%", "motion": "stretches Ni–F"}, {"frequency_cm-1": 366, "symmetry": "B1u", "relative_intensity": null, "raman_active": false, "kinetic_energy": "F 90%", "motion": "stretches Ni–F"}, {"frequency_cm-1": 390, "symmetry": "Eu (⊥ c)", "relative_intensity": 31, "raman_active": false, "kinetic_energy": "F 82%", "motion": "stretches Ag–F"}, {"frequency_cm-1": 393, "symmetry": "A1g", "relative_intensity": null, "raman_active": true, "kinetic_energy": "F 99%", "motion": "stretches Ni–F"}, {"frequency_cm-1": 405, "symmetry": "B2g", "relative_intensity": null, "raman_active": true, "kinetic_energy": "F 84%, Ni 16%", "motion": "stretches Ag–F"}, {"frequency_cm-1": 426, "symmetry": "Eg", "relative_intensity": null, "raman_active": true, "kinetic_energy": "F 79%, Ni 21%", "motion": "stretches Ni–F"}, {"frequency_cm-1": 427, "symmetry": "B1u", "relative_intensity": null, "raman_active": false, "kinetic_energy": "F 86%", "motion": "stretches Ni–F and Ag–F"}, {"frequency_cm-1": 435, "symmetry": "Eu (⊥ c)", "relative_intensity": 100, "raman_active": false, "kinetic_energy": "F 79%, Ni 20%", "motion": "stretches Ni–F"}, {"frequency_cm-1": 461, "symmetry": "B2g", "relative_intensity": null, "raman_active": true, "kinetic_energy": "F 91%", "motion": "stretches Ni–F and Ag–F"}, {"frequency_cm-1": 475, "symmetry": "A1g", "relative_intensity": null, "raman_active": true, "kinetic_energy": "F 99%", "motion": "stretches Ag–F and Ni–F"}, {"frequency_cm-1": 495, "symmetry": "A2u (∥ c)", "relative_intensity": 1, "raman_active": false, "kinetic_energy": "F 97%", "motion": "stretches Ni–F"}, {"frequency_cm-1": 511, "symmetry": "B2g", "relative_intensity": null, "raman_active": true, "kinetic_energy": "F 96%", "motion": "stretches Ni–F"}]}}, "structure": {"cell": {"a": 4.727, "c": 9.803}, "sites": [["Ag", "2a", 0, 0, 0], ["Ni", "4e", 0, 0, 0.3311], ["F", "4f", 0.3137, 0.3137, 0], ["F", "8j", 0.2942, 0.2942, 0.3168]], "relaxed_in": "r²SCAN+U (U = 2.4 eV on Ni)", "starting_structure": "a calculated one from the Alexandria database"}, "ground_state": {"method": "r²SCAN+U", "program": "dft", "energy_above_hull_meV_per_atom": 43, "magnetic_order": "antiferromagnetic"}, "notes_on_the_results": {"notes": ["No line or strength counts as a value, since the structure is unstable.", "The Born charges, as means over directions and each element's atoms, are 2.30 for Ag, 2.23 for Ni and −1.13 for F. A line's dipole needn't follow from the mean Born charges, since their principal values run from 1.89 to 2.85 for Ag and from −1.95 to −0.51 for F.", "An imaginary frequency means that in r²SCAN+U the crystal would distort along that vibration. Moving the atoms along the vibration at 41i cm⁻¹ would lower the space group to P2_1/c or C2/m, or further, depending on how its components are combined.", "The remaining notes are on the crystal's structure and ground state.", "The crystal has moments on Ag, which has no U, and in our tests on such compounds the gap in r²SCAN+U was typically a third of HSE06's."]}, "run_times": {"this_property": ["r²SCAN+U finite-difference Γ-point phonons with their ground state (18 atoms, 192 k-points, spin-polarised): 13 min on 16 vCPUs (Intel Xeon).", "r²SCAN+U single point with Berry-phase polarisation, 13 runs (18 atoms, 256 k-points, spin-polarised): 17 s to 1.7 min each on 16 vCPUs, summing to 12 min.", "HSE06 single point (18 atoms, 75 k-points, spin-polarised): 5.0 min on 16 vCPUs (Intel Xeon).", "HSE06 DFPT permittivity and Born charges with their ground state (18 atoms, 75 k-points, further k-points of its own for the field's response, spin-polarised): 17 min on 32 vCPUs (Intel Xeon).", "Together these used 17 vCPU-hours."]}}